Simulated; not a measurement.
{"property": "core-level binding energies and their shifts (XPS)", "surface": "bare α-Al₂O₃(0001)", "species": "HCOOH (formic acid), adsorbed whole. 1 of its O is bonded to 1 Al of the surface.", "structure_from": "r²SCAN+rVV10 in our DFT code relaxed it, after a search with a learned potential. It's the lowest structure found in which the adsorbate stays whole, but the search also met a lower product of a reaction. In that functional it lies at -1.53 eV from the clean slab and the free adsorbate.", "series": ["Core levels after adsorption of the carboxylic acids, RCOOH, on bare α-Al₂O₃(0001), changing the group R", "Core levels after adsorption of HCOOH on bare oxides, changing the oxide", "Core levels after adsorption of HCOOH on α-Al₂O₃(0001), changing how the surface is ended"], "slab": "The slab was cut from the bulk crystal, with 4 Al–O₃–Al layers, of which the lowest is held. Its back is bare and relaxed. Here its cell has 56 Al, 86 O, C and 2 H in all, on 1.37 nm², which makes 0.73 of the added species per nm².", "definition": "A binding energy is the energy that takes one electron out of that atom's core shell, with the other electrons relaxed and the nuclei held, as in the main line of an X-ray photoelectron spectrum (XPS). It counts from the clean face's vacuum level, with the substrate's own lines held where they are on the clean face, as spectra are aligned in practice. A measured spectrum counts from the sample's Fermi level, and so lies several eV lower, so it's the distances between the lines here, the substrate's included, that compare with one. A shift is this line less the other, so that a positive one is a higher binding energy. Its initial-state part is the change in the depth of the shell's Kohn–Sham level without a hole, and its final-state part is the rest, which is negative where the hole is better screened. Satellites, multiplets and vibrations are left out.", "method": "Plane-wave PAW DFT in VASP 6.6.1, in r²SCAN, HSE06 and PBEsol, all on that one structure, with a cutoff of 450 eV, real-space projectors, Gaussian smearing of 0.05 eV, the Γ point, and the Coulomb kernel cut off across the vacuum. The PAW files are Al_GW, O, C and H. Each energy is the difference of two self-consistent total energies, with and without the hole (ΔSCF). The hole is spherical and has no spin, and the rest of the core is frozen. The runs have no spin. The electron leaves the slab. Our own classical correction turns the thin slab, with a hole in every cell, into a thick solid with one hole. It treats the hole as a charge in a layered dielectric (after Komsa and Pasquarello, Phys. Rev. Lett. 110, 095505, 2013), whose permittivity is the slab's own answer to a field in r²SCAN. With a hole the bands' fillings are held, with few or no empty bands, so VASP's warnings of too few bands and of their order are expected. The energy is minimised until a step gains under 3 meV, or for at most 16 steps (twice, if those still gain over 30), in PBEsol from the ground state's orbitals, and then in each other functional from the last one's. That aims at the state which grows out of the ground state, though where the hole pulls an empty level down, electrons can drift into it. Charges are Bader's, from critic2, and count the hole's own. They're only a rough guide to a shift, since a hole makes its atom's basin swell, and the border between two atoms of one element moves easily. So a species' gain of Bader electrons overstates what the hole draws from the slab, most of all where its atom is bonded to the surface. A bond here is a distance within about 0.4 Å of the sum of two covalent radii.", "scale": "The calculation gives only differences, so each functional is made to match one measured line of each element, which no shift depends on: O 1s at 539.9 eV in H2O gas (as given by Ozaki et al., 2016); C 1s at 290.84 eV in CH4 gas (as given by Wang and Chong, 2025); Al 2p3/2 at 72.7 eV from the Fermi level in aluminium (as given by Preobrajenski et al., 2021), with HSE06 made to match r²SCAN on AlCl3 gas instead. ", "known_errors": "Our lab check was on OH, water and small molecules on oxides, half of them on TiO₂. r²SCAN missed 14 measured shifts between two lines of one element in one sample by 0.30 eV on average, or 11% of their mean size (HSE06 by 0.31 eV and PBEsol by 0.29 eV), and by 1.1 at most, and had the right sign in 14 of the 14 of 0.2 eV or more. It missed 4 distances between lines of unlike elements by 0.34 eV on average, or 0.16% (HSE06 by 0.26 eV and PBEsol by 0.53 eV), and by 0.5 at most. That met our own marks. The scale of Al is set in a metallic crystal, and carries over to other materials less well. On such scales r²SCAN's binding energies of gases were off from measurements by -0.1 to +0.1 eV for Sn, -1.2 to -0.3 eV for Ti, -1.1 to -0.3 eV for Cr, +0.3 to +0.4 eV for Fe and +0.2 to +0.9 eV for Co (at most 0.3%), and no other element was tested. A distance between such a line and another element's has that error too, and shifts between like compounds should be surer. On the molecules by which we chose the PAW files, r²SCAN's shifts differed on average from those of all-electron PySCF, whose whole core relaxes, by 0.03 eV for O (2%; 8 molecules; 0.05 eV in the final-state part alone), 0.05 eV for C (1%; 10 molecules; 0.03 eV in the final-state part alone) and 0.15 eV for Al (6%; 6 molecules; 0.09 eV in the final-state part alone). In tests on a few insulators and semiconductors, a line moved by 0.03 eV on average and 0.16 at most with the holes twice as far apart, at the same coverage (21 holes, in PBEsol); by 0.03 eV on average and 0.10 at most with a thicker slab (9 holes, in PBEsol); by 0.01 eV on average and 0.08 at most with a finer k-mesh (15 holes, in PBEsol); by 0.03 eV on average and 0.13 at most with a cutoff of 600 eV and exact projectors (9 holes, in r²SCAN). Between our thin slabs of one compound, the distance of the substrate's own lines from each other varies by up to about 0.4 eV (0.7 in SrTiO₃). No shift of a surface species from a free molecule was checked against measurements, and such a one also has the error of the face's vacuum level. The lines are for this coverage, and include the field of the species in the other cells. In three PBEsol tests outside metals, a quarter of the coverage moved a line by 0.14 to 0.37 eV, or 14 to 27% of the species' change to the vacuum level. A line also depends on its structure: bonds 0.02 Å shorter moved one molecule's Hf 4f by 0.22 eV.", "substrate": {"about": "Its own lines are of a hole on one atom near the clean slab's middle, which is only 3 Å under its outermost atoms, moved by their initial-state shifts to the mean of that element's atoms there.", "binding_energy_eV": {"Al 2p3/2": {"r²SCAN": 78.69, "HSE06": 78.57, "PBEsol": 78.47}, "O 1s": {"r²SCAN": 535.34, "HSE06": 535.24, "PBEsol": 535.46}}, "electronic_permittivity_in_the_slab's_middle_in_r²SCAN": 3.2, "change_of_the_vacuum_level_from_the_clean_face's_in_r²SCAN_eV": -0.74}, "lines": [{"line": "O 1s", "atom": "O1", "which_is": "O in HCOOH, bonded to C, and to Al of the surface", "atoms_like_it_with_itself": 1, "bond_lengths_ang": {"C": [1.23], "surface Al": [1.9]}, "height_over_the_clean_face's_outermost_heavy_atom_ang": 2.2, "rerun": "So r²SCAN and HSE06 were run again from r²SCAN's own ground state, which stops sooner, with less of that transfer, and those are the values here. Where a transfer is real, the first value may be the better one. PBEsol's correction for the images takes the new dipole too. At first r²SCAN gave 539.38 eV.", "doubt": "Its energy was slow to settle, probably as electrons drifted into a level that the hole pulls down. So every functional's value may include some or all of that transfer, and a measured line may be split, or lie higher. ", "binding_energy_eV": {"r²SCAN": 539.59, "HSE06": 539.66, "PBEsol": 539.53}, "shifts": [{"from": "the substrate's own line", "eV": {"r²SCAN": 4.26, "HSE06": 4.42, "PBEsol": 4.06}, "initial-state_part_in_r²SCAN_eV": 3.48, "final-state_part_in_r²SCAN_eV": 0.78}, {"from": "free HCOOH's O bonded to C", "eV": {"r²SCAN": 0.71, "HSE06": 0.78, "PBEsol": 0.56}, "initial-state_part_in_r²SCAN_eV": 2.17, "final-state_part_in_r²SCAN_eV": -1.46}], "in_r²SCAN": {"bader_charge_without_and_with_the_hole_e": [-1.29, -0.74], "species'_gain_of_bader_electrons_with_the_hole": 0.32, "correction_for_the_hole's_images_already_included_eV": 2.43}}, {"line": "C 1s", "atom": "C2", "which_is": "C in HCOOH, bonded to H and 2 O", "atoms_like_it_with_itself": 1, "bond_lengths_ang": {"H": [1.09], "O": [1.23, 1.31]}, "height_over_the_clean_face's_outermost_heavy_atom_ang": 2.5, "binding_energy_eV": {"r²SCAN": null, "HSE06": null, "PBEsol": null}}, {"line": "O 1s", "atom": "O3", "which_is": "O in HCOOH, bonded to H and C", "atoms_like_it_with_itself": 1, "bond_lengths_ang": {"H": [0.97], "C": [1.31]}, "height_over_the_clean_face's_outermost_heavy_atom_ang": 3.7, "rerun": "So r²SCAN and HSE06 were run again from r²SCAN's own ground state, which stops sooner, with less of that transfer, and those are the values here. Where a transfer is real, the first value may be the better one. PBEsol's correction for the images takes the new dipole too. At first r²SCAN gave 541.18 eV.", "doubt": "Its energy was slow to settle, probably as electrons drifted into a level that the hole pulls down. So every functional's value may include some or all of that transfer, and a measured line may be split, or lie higher. ", "binding_energy_eV": {"r²SCAN": 541.37, "HSE06": 541.47, "PBEsol": 541.23}, "shifts": [{"from": "the substrate's own line", "eV": {"r²SCAN": 6.03, "HSE06": 6.24, "PBEsol": 5.76}, "initial-state_part_in_r²SCAN_eV": 4.68, "final-state_part_in_r²SCAN_eV": 1.35}, {"from": "free HCOOH's O bonded to H and C", "eV": {"r²SCAN": 0.61, "HSE06": 0.73, "PBEsol": 0.46}, "initial-state_part_in_r²SCAN_eV": 1.76, "final-state_part_in_r²SCAN_eV": -1.15}], "in_r²SCAN": {"bader_charge_without_and_with_the_hole_e": [-1.2, -0.7], "species'_gain_of_bader_electrons_with_the_hole": 0.3, "correction_for_the_hole's_images_already_included_eV": 2.6}}, {"line": "Al 2p3/2", "atom": "Al4", "which_is": "surface Al bonded to 3 O, and to O of the species", "atoms_like_it_with_itself": 1, "bond_lengths_ang": {"O": [1.71, 1.71, 1.72], "species O": [1.9]}, "height_over_the_clean_face's_outermost_heavy_atom_ang": 0.3, "binding_energy_eV": {"r²SCAN": 78.65, "HSE06": 78.59, "PBEsol": 78.55}, "shifts": [{"from": "the substrate's own line", "eV": {"r²SCAN": -0.04, "HSE06": 0.02, "PBEsol": 0.08}, "initial-state_part_in_r²SCAN_eV": -0.5, "final-state_part_in_r²SCAN_eV": 0.46}], "in_r²SCAN": {"bader_charge_without_and_with_the_hole_e": [2.48, 2.98], "correction_for_the_hole's_images_already_included_eV": 2.23}}], "agreement_of_the_functionals": {"shifts_whose_sign_they_agree_on": 4, "shifts_whose_sign_they_disagree_on": 0, "other_shifts_within_0.1_eV_of_zero_in_one_or_more": 1, "their_mean_span": "0.29 eV, or 12% of the shifts' mean size"}, "clean_face's_top_atoms'_binding_energies_in_r²SCAN_eV": ["Al bonded to 3 O, 0.0 Å deep: 79.04", "O bonded to 3 Al, 0.1 Å deep: 535.48", "Al bonded to 6 O, 1.0 Å deep: 78.19", "Al bonded to 6 O, 1.3 Å deep: 78.65"], "structure": {"about": "In Å, with z along the outward normal. The atoms with lines are numbered, and the rest of the species and the slab's nearest atoms follow.", "cell_ang": [[12.576, 0.0, 0.0], [-6.288, 10.891, 0.0], [0.0, 0.0, 22.0]], "atoms": ["O1 0.00 0.00 0.00", "C2 0.77 -0.90 0.33", "O3 0.89 -1.28 1.57", "Al4 -0.18 0.34 -1.86", "H 0.29 -0.75 2.12", "H 1.40 -1.45 -0.39", "O -0.45 1.97 -2.31", "O -1.46 -0.71 -2.34", "O 1.36 -0.24 -2.36", "O 0.44 -2.66 -2.28", "O 3.00 -2.28 -2.29", "Al -1.96 2.39 -3.17", "Al -1.07 -2.23 -3.17", "Al 2.49 0.86 -3.18", "O -1.70 0.97 -4.48", "O 1.13 1.34 -4.48", "O 0.04 -1.30 -4.48", "Al 1.60 -1.72 -3.47", "O -3.09 1.30 -2.30", "O 2.11 2.37 -2.30", "Al 0.71 2.91 -3.45", "Al -2.85 -0.18 -3.45", "Al -0.18 0.34 -5.32", "Al 4.32 -1.22 -2.28", "Al 0.71 -4.33 -2.29"]}, "run_times": ["the ground state of a slab in VASP, in PBEsol and then r²SCAN and then HSE06, with its answer to a field (145 atoms): 1,645 s on 16 vCPUs (AMD EPYC).", "a core hole of a slab in VASP, in PBEsol and then r²SCAN and then HSE06, 4 runs (145 atoms): 880 to 2,146 s each on 16 vCPUs (AMD EPYC).", "a core hole of a slab in VASP, in r²SCAN and then HSE06, 2 runs (145 atoms): 1,127 to 2,015 s each on 16 vCPUs (AMD EPYC)."]}